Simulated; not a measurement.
{"formula": "V3Cu2", "space_group": "I4/mmm", "property": "plasma frequency and Fermi velocity", "method": {"name": "r²SCAN", "program": "The DFT code and BoltzTraP2 26.3.1", "known_error": "In our tests on 28 metals, its plasma frequencies missed the measured ones by 13% in the median and were mostly too high, most of all in the magnets Fe and FeSn, at 1.7 and 2.6 times the measured."}, "notes": ["BoltzTraP2 interpolated the bands from 688 irreducible k-points. The sums over the Fermi surface are at 300 K, without spin–orbit coupling, averaged over magnetic domains. The plasma frequency is Drude's, unscreened. All electrons are taken to have one mean free path λ, which isn't calculated. Correlations that make electrons heavier are left out.", "These are the figures of the magnetic order that is given, and can change much with that order.", "The remaining notes are on the crystal's structure and ground state.", "r²SCAN can give a metal moments that are too large, or that the real one lacks, and can choose the wrong order."], "structure": {"cell": {"a": 3.024, "c": 13.973}, "sites": [["V", "2a", 0, 0, 0], ["V", "4e", 0, 0, 0.399], ["Cu", "4e", 0, 0, 0.2045]], "relaxed_in": "r²SCAN", "starting_structure": "a calculated one from the Open Quantum Materials Database"}, "values": {"plasma_frequency_eV": 3.23, "rms_fermi_velocity_1e5_m_per_s": 2.82, "resistivity_times_mean_free_path_1e-16_ohm_m2": 14.1, "lowest_plasma_frequency_eV": 2.63, "highest_plasma_frequency_eV": 3.49, "resistivity_times_mean_free_path_along_best_axis_1e-16_ohm_m2": 11.8, "resistivity_times_mean_free_path_along_worst_axis_1e-16_ohm_m2": 23.7}, "ground_state": {"method": "r²SCAN", "program": "dft", "energy_above_hull_meV_per_atom": 0, "magnetic_order": "antiferromagnetic"}, "notes_on_the_results": {"notes": ["The plasma frequency is 3.49 eV in the ab plane and 2.63 along c, with a root mean square of 3.23. On their own k-mesh, these sums have 0.64 states per eV and atom at the Fermi level.", "The resistivity times λ is 11.8 × 10⁻¹⁶ Ω m² in the ab plane and 23.7 along c, with a harmonic mean of 14.1."]}, "run_times": {"this_property": ["r²SCAN single point with band energies, 6 runs (10 atoms, 800 k-points, spin-polarised): from 28 s (bands at 116 k-points) to 47 s (bands at 344 k-points) on 16 vCPUs (AMD EPYC), summing to 3.7 min.", "BoltzTraP2, band interpolation and Boltzmann transport, 3 runs (10 atoms, 12 bands): from 5 s (116 irreducible k-points) to 9 s (688 irreducible k-points) on 4 vCPUs (AMD EPYC), summing to 19 s.", "Together these used 60 vCPU-minutes."]}}